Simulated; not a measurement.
{"formula": "LiAc2NbO6", "space_group": "P2_1/c", "property": "band gap", "method": {"name": "HSE06, without phonons or spin–orbit coupling, but for the values that name the coupling", "program": "dft"}, "notes": ["The change that spin–orbit coupling makes to the gap is from HSE06 made self-consistent with it.", "Coordinates of k are in the reciprocal axes of the conventional cell."], "structure": {"cell": {"a": 5.753, "b": 5.764, "c": 9.936, "beta": 125.39}, "sites": [["Li", "2a", 0, 0, 0], ["Ac", "4e", 0.2436, 0.0321, 0.7488], ["Nb", "2d", 0.5, 0, 0.5], ["O", "4e", 0.1904, 0.2052, 0.463], ["O", "4e", 0.2568, 0.7256, 0.4601], ["O", "4e", 0.333, 0.0172, 0.2603]], "relaxed_in": "r²SCAN", "starting_structure": "a calculated one from the Alexandria database"}, "values": {"band_gap_eV": 5.06, "gap_type": "indirect", "valence_top_at": "zone-boundary point k = (0.5, 0, −1)", "conduction_bottom_at": "Γ", "least_direct_gap_eV": 5.13, "least_direct_gap_at": "Γ", "band_gap_with_spin_orbit_eV": 5.02, "least_direct_gap_with_spin_orbit_eV": 5.07}, "ground_state": {"method": "r²SCAN", "program": "dft", "energy_above_hull_meV_per_atom": 0, "band_gap_eV": 4.01, "band_gap_with_spin_orbit_eV": 3.98, "magnetic_order": "none"}, "notes_on_the_results": {"on_the_method": {"known_error": "In our tests on 35 oxides of early transition metals to which it gave over 4 eV, HSE06's gap was always wider than the measured one, mostly an edge of absorption, by 1.0 eV on average."}}, "run_times": {"this_property": ["HSE06 single point with band energies (20 atoms, 24 k-points, bands at 9 k-points): 19 s on 32 vCPUs (AMD EPYC).", "HSE06 single point with band energies (20 atoms, 18 k-points, bands at 1 k-point): 26 s on 16 vCPUs (Intel Xeon).", "HSE06+SOC single point with band energies (20 atoms, 18 k-points, bands at 1 k-point): 14 min on 32 vCPUs (Intel Xeon).", "Together these used 7.8 vCPU-hours."]}}